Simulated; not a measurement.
{"formula": "Pa2AsON", "space_group": "P3m1", "property": "relaxed structure and formation energy", "method": {"name": "r²SCAN", "program": "dft", "known_error": "On compounds of Pa to Cm in our tests, with or without rVV10, it missed over 50 measured formation enthalpies by 0.07 to 0.08 eV per atom and 147 volumes by 2.2% on average. Its competing phases and elements may have used any of our builds. Put on one zero, their energies agreed within 0.13 meV per atom in nine of ten, but about one magnetic run in fifty ended in another state."}, "notes": ["A learned potential took the relaxation's first steps, and DFT finished it. No distortion of lower symmetry was looked for, except any that an order of spins or orbitals brings, so the crystal may be unstable against one.", "The values with spin–orbit coupling rest on a further run, with no atom moved and the spins started along c. All the others leave it out. With Pa to Cm we haven't tested the coupling's effect on the formation energy against measurement, and it can differ much between functionals and between programs.", "The hull is built from a list of measured and predicted phases of these elements, in the same method. Most of those were relaxed by a learned potential and then loosely by DFT, which in a few left the potential's cell as it was.", "In our tests the cohesive energies of Th to Cm missed by up to 1 eV per atom.", "A label such as Pa1 counts that element's sites, in the structure's order.", "Our list of phases has no other structure of this formula, so none was compared.", "Few compounds of Pa have been made, so a missing competing phase is likelier than usual.", "Protactinium has no stable isotope, so this crystal is radioactive."], "caution": "Some of these results are doubtful; see the notes after them.", "values": {"formation_energy_eV_per_atom": -2.334, "energy_above_hull_meV_per_atom": 0, "cohesive_energy_eV_per_atom": 6.98, "band_gap_eV": 0.0, "states_at_fermi_level_per_eV_per_atom": 0.23, "unenhanced_sommerfeld_coefficient_mJ_per_K2_per_mol_of_atoms": 0.54, "density_g_per_cm3": 10.56, "volume_Å3_per_atom": 17.84, "magnetic_order": "ferrimagnetic", "kind_of_order_is_decided_in_this_method": true, "net_moment_μB_per_formula_unit": 0.0, "formation_energy_with_spin_orbit_eV_per_atom": -2.357, "band_gap_with_spin_orbit_eV": 0.0, "states_at_fermi_level_with_spin_orbit_per_eV_per_atom": 0.41, "dimensions_of_bonding": 3, "is_polar": true, "nearest_neighbours_Å": {"Pa–N": 2.24, "Pa–O": 2.32, "Pa–As": 2.97}, "neighbours": {"Pa1": "1 O at 2.33 Å, 3 N at 2.35 Å and 3 As at 2.97 Å", "Pa2": "1 N at 2.24 Å, 3 O at 2.32 Å and 3 As at 2.97 Å", "As": "6 Pa at 2.97 Å", "O": "4 Pa (3 at 2.32 and 1 at 2.33 Å)", "N": "4 Pa (1 at 2.24 and 3 at 2.35 Å)"}, "shortest_distances_of_other_pairs_Å": {"Pa–Pa": 3.68}, "lowest_mixture_of_other_formulas": [{"formula": "Pa2O3N", "space_group": "P-4m2", "share_of_atoms": 0.4, "formation_energy_eV_per_atom": -3.446, "structure_is_from": "our own calculations"}, {"formula": "Pa2AsN2", "space_group": "P-3m1", "share_of_atoms": 0.333, "formation_energy_eV_per_atom": -1.847, "structure_is_by_analogy": true}, {"formula": "PaAs", "space_group": "Fm-3m", "share_of_atoms": 0.267, "formation_energy_eV_per_atom": -1.205, "structure_is_from": "the Materials Project"}], "energy_above_that_mixture_meV_per_atom": -18}, "structure": {"cell": {"a": 3.893, "c": 6.796}, "sites": [["Pa", "1a", 0, 0, 0], ["Pa", "1b", "1/3", "2/3", 0.4292], ["As", "1c", "2/3", "1/3", 0.7152], ["O", "1a", 0, 0, 0.3423], ["N", "1b", "1/3", "2/3", 0.1002]], "relaxed_in": "r²SCAN", "before_relaxation": {"source": "a guess, made by putting other elements into another crystal's structure, and relaxing or resizing it with learned potentials", "space_group": "P3m1", "cell": {"a": 3.902, "c": 6.757}, "sites": [["Pa", "1a", 0, 0, 0], ["Pa", "1b", "1/3", "2/3", 0.4366], ["As", "1c", "2/3", "1/3", 0.7178], ["O", "1a", 0, 0, 0.3463], ["N", "1b", "1/3", "2/3", 0.1]]}}, "notes_on_the_results": {"notes": ["The states at the Fermi level are averaged over about 0.1 eV. Its bands overlap so little that this average may be what gives it most of them, so they and the Sommerfeld coefficient are only rough.", "Through its 3 As, 1 O and 3 N, Pa1 shares edges with 12 Pa, and corners with 3 Pa. Through its 3 As, 3 O and 1 N, Pa2 shares edges with 12 Pa, and corners with 3 Pa.", "The formation energy is relative to tetragonal Pa, black As (not its usual form), O₂ molecules and N₂ molecules.", "The relaxed crystal is itself among the listed phases, one built by analogy with a form of Th₂AsON.", "DFT often gives a metal weak moments that the real one lacks, so this one's may not be real.", "Any gap is under 0.05 eV, as the valence and conduction bands touch or nearly do. DFT can miss strong correlation in the 5f bands of protactinium, so the real states at the Fermi level may be quite different.", "With spin–orbit coupling it has no gap, as the valence and conduction bands, of both spins together, overlap by at least 0.07 eV. Without it there is none, as they touch."]}, "run_times": {"relaxation_and_ground_state": ["The learned potential PET-MAD, first guess at the structure, which DFT may not use (5 atoms): 15 s on 4 vCPUs (AMD EPYC).", "r²SCAN single point, 8 runs: from 10 s (5 atoms, 450 k-points, light settings) to 65 s (5 atoms, 1,352 k-points, spin-polarised) on 4 vCPUs (Intel Xeon), summing to 3.8 min.", "r²SCAN single point, 4 runs (10 atoms, 288 k-points, spin-polarised, light settings): 14 to 41 s each on 16 vCPUs (Intel Xeon), summing to 1.8 min.", "r²SCAN relaxation (5 atoms, 576 k-points, spin-polarised, 7 steps): 29 s on 16 vCPUs (Intel Xeon).", "r²SCAN single point with band energies, 2 runs (5 atoms, 1,352 k-points, spin-polarised): 24 s (bands at 946 k-points) and 25 s (bands at 320 k-points) on 16 vCPUs.", "r²SCAN single point with band energies, 3 runs (5 atoms, 1,352 k-points, spin-polarised): from 69 s (bands at 40 k-points) to 79 s (bands at 63 k-points) on 4 vCPUs (Intel Xeon), summing to 3.7 min.", "r²SCAN single point with density of states (5 atoms, 243 k-points, 1,944-point k-mesh for the density of states, spin-polarised): 42 s on 4 vCPUs (AMD EPYC).", "r²SCAN+SOC single point with density of states (5 atoms, 243 k-points, 1,944-point k-mesh for the density of states): 93 s on 16 vCPUs (Intel Xeon).", "r²SCAN+SOC single point with band energies (5 atoms, 243 k-points, bands at 18 k-points): 26 s on 4 vCPUs (AMD EPYC).", "Together these used 1.8 vCPU-hours."]}}